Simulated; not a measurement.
{"formula": "Sr2Sn3", "space_group": "P4/mbm", "property": "optical response and colour of a metal", "method": {"name": "r²SCAN", "program": "dft", "known_error": "In our tests on 21 metals, its reflectance near 633 nm missed the measured one by 4 percentage points in the median, but by 19 to 28 in copper, TiN and AuAl₂, and in an earlier test by 38 in VN."}, "notes": ["The spectrum is that of independent particles, without local fields or spin–orbit coupling. The free electrons' damping isn't calculated, but taken as 0.1 eV. The transitions between bands are smeared by 0.1 eV, and their lifetimes, which would smooth peaks and dips, are left out.", "A reflectance is a flat surface's at normal incidence, and the colour is that of its mirror reflection in daylight. They and ε are means over polarisations. The film is free-standing and has that mean ε, and the sunlight is AM1.5G. The sphere is far smaller than the wavelength, and a value for a range is a mean over photon energy. The dip is the lowest clear local minimum from 390 to 750 nm, and its place is only rough.", "The lowest plasmon is taken as the first energy at which ε₁ rises through zero with an ε₂ under 2, or under 5 if that zero is sharp. The strongest peak of energy loss can lie far higher. Over 8 eV ε₁ often grazes zero, so the plasmon can be many eV wide, and another zero could have counted. Its energy hasn't been tested against measurement."], "values": {"unscreened_plasma_energy_of_free_electrons_eV": 3.76, "least_unscreened_plasma_energy_over_polarisations_eV": 3.02, "polarisation_of_plasmon_and_onset": "across c", "lowest_plasmon_eV": 11.35, "interband_onset_eV": null, "reflectance_percent": {"450 nm": 41, "550 nm": 55, "633 nm": 57, "650 nm": 57}, "permittivity_at_633_nm": {"ε1": -5.5, "ε2": 18}, "dip_in_reflectance": {"wavelength_nm": 440, "reflectance_percent": 40}, "interband_ε2": {"0.5 eV": 39, "0.75 eV": 24, "1 eV": 20, "1.25 eV": 24, "1.5 eV": 25, "2 eV": 17, "3 eV": 13, "5 eV": 5.5}, "plasmonic_quality_−ε1/ε2_at_633_nm": 0.31, "colour_CIELAB": {"L*": 79, "a*": -2, "b*": 12, "C*": 12}, "sunlight_absorbed_by_an_opaque_piece_percent": 45, "daylight_through_a_10_nm_film_percent": 31, "width_of_hyperbolic_range_eV": 0.0, "absorption_of_a_small_sphere_in_water_um2_per_um3": {"400 to 700 nm": 17, "700 to 1350 nm": 7.1}, "mean_interband_ε2_from_800_to_2500_nm": 24}, "structure": {"cell": {"a": 8.087, "c": 4.973}, "sites": [["Sr", "4g", 0.175, 0.675, 0], ["Sn", "2b", 0, 0, 0.5], ["Sn", "4h", 0.3736, 0.8736, 0.5]], "relaxed_in": "r²SCAN", "starting_structure": "a calculated one from the Alexandria database"}, "ground_state": {"method": "r²SCAN", "program": "dft", "energy_above_hull_meV_per_atom": 54, "magnetic_order": "none"}, "notes_on_the_results": {"notes": ["The free electrons' plasma energy is 3.76 eV (4.1 across c and 3.0 along c). The plasmon is given for light polarised across c, where the crystal conducts best. That polarisation's ε₁ first rises through zero at 0.94 eV, but with an ε₂ of 29 that is too damped to count as a plasmon. The lowest zero that is sharp, or has little loss, is the plasmon at 11.35 eV.", "Up to 8 eV, the mean ε₂ of the transitions between bands has a local peak of 13 at 3.0 eV. For light polarised across c, the ε₂ of the transitions between bands is already over 1 at 0.3 eV, the lowest energy that is looked at, so no onset is given. A clear window, in which it stays under 1 just above the plasmon, is looked for only where the plasmon lies under 5 eV.", "At 633 nm, by axis, ε is −11 + 22i across c and 5.6 + 11i along c. Depending on the polarisation, it reflects 66% across c and 37% along c, a contrast of 29 points.", "Between 0.5 and 5 eV, a small sphere of it in water absorbs with its most prominent peak at 1.11 eV, where its cross-section for each volume is 11 μm² per μm³ and ε is −2.7 + 4.4i for the polarisation that absorbs most. By 5 eV that cross-section has risen further, to 115. The sphere's plasmon needs ε₁ near −3.5 and a small ε₂.", "From 1.48 eV to 5.15 eV, ε₁ is negative for one polarisation and positive for another, and that is the widest of several such stretches. But to count as hyperbolic it has to be larger in size than ε₂ in both, and no such range is 0.05 eV wide. Within that stretch it comes nearest at 3.30 eV, where ε is −7.9 + 12i across c and 5.3 + 7.7i along c."]}, "run_times": {"this_property": ["r²SCAN single point with independent-particle optics (10 atoms, 180 k-points, 45-point k-mesh for the optics, 171 bands, k·p interpolation between the k-points): 90 s on 4 vCPUs (AMD EPYC)."]}}